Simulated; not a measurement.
{"series": "Core levels after a step on hydroxylated monoclinic ZrO₂(-111), with 4.5 bridging OH per nm²: a precursor of Si binds at O–H and loses Cl as HCl", "what_changes": "the rest of the precursor", "about": "These values are gathered from the members' own records, and the series may have further members that aren't given here. A pair of members is compared in the methods that have both. The methods disagree on it if two put it in opposite orders, each by more than any stated margin, and it's otherwise too close to tell if one is within that margin. Signs are counted likewise. A percentage is null where the mean size is within the margin. Agreement between methods doesn't show that they're right.", "quantities": [{"quantity": "Si 2p3/2 binding energy from the clean face's vacuum level, in eV", "methods_and_checks": ["Plane-wave PAW DFT in VASP 6.6.1, as the difference of total energies with and without a core hole, corrected on a surface for the hole's periodic images. Each functional takes the same structure, which r²SCAN+rVV10 in our DFT code relaxed, mostly from a learned potential's proposal. Each element's binding energies are tied to one measured line, so the functionals' agreement on their size shows little, and it's their changes between members that test them. The runs have a frozen core, and on our test molecules r²SCAN's 2p shifts of Al, Si, P and S were on average 6 to 7% larger than all-electron PySCF's, by up to 0.6 eV, and some metals' were off by as large a share or more. A small shift whose initial- and final-state parts nearly cancel can be off by a larger one. A member with unlike atoms of an element gives the sort that its note names. Unless the quantity names an element, that atom can be of another element from one member to the next, as the one that binds comes first. Outside metals each face has its own zero, its vacuum level, so a change of binding energy between faces includes that of their potentials, and spectra wouldn't show it as it stands. Members can differ in their site and coverage, and their own records have the known errors."], "members": [{"member": "SiCl₄", "note": "2p3/2 of Si in Cl3Si, bonded to 3 Cl, and to O of the surface; its own record has a doubt; its sort is unchecked against measurements", "r²SCAN": 108.01, "HSE06": 108.1, "PBEsol": 107.78}, {"member": "SiH₂Cl₂", "note": "2p3/2 of Si in ClH2Si, bonded to 2 H and Cl, and to 2 O of the surface; its sort is unchecked against measurements", "r²SCAN": 106.15, "HSE06": 106.25, "PBEsol": 106.03}], "agreement": {"margin": 0.1, "all methods": {"on_each_member's_sign": {"agree": 2, "disagree": 0}, "on_each_pair's_order": {"agree": 1, "disagree": 0}}, "HSE06 against r²SCAN": {"on_each_member's_sign": {"agree": 2, "disagree": 0}, "on_each_pair's_order": {"agree": 1, "disagree": 0}, "mean_difference": 0.095, "mean_absolute_difference_as_percent_of_the_mean_size": 0.1, "mean_absolute_difference_in_changes_between_members_as_percent_of_their_mean_size": 0.5}, "PBEsol against r²SCAN": {"on_each_member's_sign": {"agree": 2, "disagree": 0}, "on_each_pair's_order": {"agree": 1, "disagree": 0}, "mean_difference": -0.175, "mean_absolute_difference_as_percent_of_the_mean_size": 0.2, "mean_absolute_difference_in_changes_between_members_as_percent_of_their_mean_size": 5.9}}}, {"quantity": "Cl 2p3/2 binding energy from the clean face's vacuum level, in eV", "methods_and_checks": ["Plane-wave PAW DFT in VASP 6.6.1, as the difference of total energies with and without a core hole, corrected on a surface for the hole's periodic images. Each functional takes the same structure, which r²SCAN+rVV10 in our DFT code relaxed, mostly from a learned potential's proposal. Each element's binding energies are tied to one measured line, so the functionals' agreement on their size shows little, and it's their changes between members that test them. The runs have a frozen core, and on our test molecules r²SCAN's 2p shifts of Al, Si, P and S were on average 6 to 7% larger than all-electron PySCF's, by up to 0.6 eV, and some metals' were off by as large a share or more. A small shift whose initial- and final-state parts nearly cancel can be off by a larger one. A member with unlike atoms of an element gives the sort that its note names. Unless the quantity names an element, that atom can be of another element from one member to the next, as the one that binds comes first. Outside metals each face has its own zero, its vacuum level, so a change of binding energy between faces includes that of their potentials, and spectra wouldn't show it as it stands. Members can differ in their site and coverage, and their own records have the known errors."], "members": [{"member": "SiCl₄", "note": "2p3/2 of Cl in Cl3Si, bonded to Si, and to Zr of the surface; its own record has a doubt; its sort is unchecked against measurements", "r²SCAN": 205.07, "HSE06": 205.08, "PBEsol": 204.99}, {"member": "SiH₂Cl₂", "note": "2p3/2 of Cl in ClH2Si, bonded to Si, and to Zr of the surface; its sort is unchecked against measurements", "r²SCAN": 203.37, "HSE06": 203.36, "PBEsol": 203.4}], "agreement": {"margin": 0.1, "all methods": {"on_each_member's_sign": {"agree": 2, "disagree": 0}, "on_each_pair's_order": {"agree": 1, "disagree": 0}}, "HSE06 against r²SCAN": {"on_each_member's_sign": {"agree": 2, "disagree": 0}, "on_each_pair's_order": {"agree": 1, "disagree": 0}, "mean_difference": 0.0, "mean_absolute_difference_as_percent_of_the_mean_size": 0.0, "mean_absolute_difference_in_changes_between_members_as_percent_of_their_mean_size": 1.2}, "PBEsol against r²SCAN": {"on_each_member's_sign": {"agree": 2, "disagree": 0}, "on_each_pair's_order": {"agree": 1, "disagree": 0}, "mean_difference": -0.025, "mean_absolute_difference_as_percent_of_the_mean_size": 0.0, "mean_absolute_difference_in_changes_between_members_as_percent_of_their_mean_size": 6.5}}}, {"quantity": "shift from the substrate's own line, of a surface atom that the species has changed, in eV", "methods_and_checks": ["Plane-wave PAW DFT in VASP 6.6.1, as the difference of total energies with and without a core hole, corrected on a surface for the hole's periodic images. Each functional takes the same structure, which r²SCAN+rVV10 in our DFT code relaxed, mostly from a learned potential's proposal. Each element's binding energies are tied to one measured line, so the functionals' agreement on their size shows little, and it's their changes between members that test them. The runs have a frozen core, and on our test molecules r²SCAN's 2p shifts of Al, Si, P and S were on average 6 to 7% larger than all-electron PySCF's, by up to 0.6 eV, and some metals' were off by as large a share or more. A small shift whose initial- and final-state parts nearly cancel can be off by a larger one. A member with unlike atoms of an element gives the sort that its note names. Unless the quantity names an element, that atom can be of another element from one member to the next, as the one that binds comes first. Outside metals each face has its own zero, its vacuum level, so a change of binding energy between faces includes that of their potentials, and spectra wouldn't show it as it stands. Members can differ in their site and coverage, and their own records have the known errors."], "members": [{"member": "SiCl₄", "note": "3d5/2 of surface Zr bonded to 6 O, and to Cl of the species; its own record has a doubt; its sort is unchecked against measurements", "r²SCAN": -0.01, "HSE06": -0.01, "PBEsol": -0.01}, {"member": "SiH₂Cl₂", "note": "3d5/2 of surface Zr bonded to 6 O, and to Cl of the species; its sort is unchecked against measurements", "r²SCAN": 0.01, "HSE06": 0.0, "PBEsol": 0.01}], "agreement": {"margin": 0.1, "all methods": {"on_each_member's_sign": {"agree": 0, "disagree": 0, "too_close_to_tell": 2}, "on_each_pair's_order": {"agree": 0, "disagree": 0, "too_close_to_tell": 1}}, "HSE06 against r²SCAN": {"on_each_member's_sign": {"agree": 0, "disagree": 0, "too_close_to_tell": 2}, "on_each_pair's_order": {"agree": 0, "disagree": 0, "too_close_to_tell": 1}, "mean_difference": -0.005, "mean_absolute_difference_as_percent_of_the_mean_size": null, "mean_absolute_difference_in_changes_between_members_as_percent_of_their_mean_size": null}, "PBEsol against r²SCAN": {"on_each_member's_sign": {"agree": 0, "disagree": 0, "too_close_to_tell": 2}, "on_each_pair's_order": {"agree": 0, "disagree": 0, "too_close_to_tell": 1}, "mean_difference": 0.0, "mean_absolute_difference_as_percent_of_the_mean_size": null, "mean_absolute_difference_in_changes_between_members_as_percent_of_their_mean_size": null}}}]}